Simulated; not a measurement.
{"formula": "PrDyO2(OH)2", "space_group": "Pm", "property": "refractive index and optical absorption", "method": {"name": "r²SCAN by independent particles, moved to HSE06's gap, without excitons, local fields, phonons or spin–orbit coupling", "program": "our DFT code", "known_error": "We have no test with 4f electrons held in the core, and in our tests on 54 other crystals with direct gaps over 1.2 eV, it missed the refractive index measured below the gap by 3% on average."}, "notes": ["The 4f electrons of Pr and Dy are held in the core, so every transition from or to them is missing, and the real crystal can absorb light below these onsets.", "The remaining notes are on the crystal's structure and ground state.", "Pr and Dy are calculated as trivalent, with their 4f electrons held in the core, so those moments and levels are left out. Their PAW files are pslibrary's, regenerated with an added f projector that was set by agreement with VASP.", "Pr's filled 4f level can really lie above the anions' bands, and narrow the gap greatly.", "The gap in r²SCAN is usually too narrow, unless a real 4f level lies inside it."], "structure": {"cell": {"a": 4.371, "b": 3.75, "c": 6.166, "beta": 108.65}, "sites": [["Pr", "1a", 0, 0, 0], ["Dy", "1b", 0.3326, 0.5, 0.6172], ["O", "1a", 0.4218, 0, 0.8391], ["O", "1a", 0.4282, 0, 0.3817], ["O", "1b", 0.8937, 0.5, 0.7474], ["O", "1b", 0.9227, 0.5, 0.2609], ["H", "1a", 0.6591, 0, 0.4168], ["H", "1b", 0.7064, 0.5, 0.2688]], "relaxed_in": "r²SCAN", "starting_structure": "a calculated one from the Open Quantum Materials Database"}, "values": {"refractive_index_at_long_wavelengths": 1.85, "electronic_permittivity": 3.43, "refractive_index_at_589_nm": 1.88, "refractive_index_at_589_nm_by_polarisation": {"perpendicular to the ab plane": 1.85, "along b": 1.89, "along a": 1.9}, "birefringence_at_long_wavelengths": 0.045, "birefringence_at_589_nm": 0.047, "abbe_number": 47, "onset_of_direct_absorption_at_1_per_μm_eV": 5.85, "onset_above_band_gap_eV": 0.49, "onset_of_direct_absorption_at_10_per_μm_eV": 6.23, "direct_absorption_at_589_nm_per_μm": 0, "efficiency_of_an_ideal_solar_cell_0.5_μm_thick_by_direct_absorption_percent": 0.0}, "ground_state": {"method": "r²SCAN", "program": "our DFT code", "energy_above_hull_meV_per_atom": 13, "magnetic_order_without_4f_moments": "none"}, "notes_on_the_results": {"notes": ["Every transition is moved up by 0.99 eV, which makes the least direct gap 5.47 eV, as in HSE06. The band gap in HSE06 is 5.37 eV, and without phonons nothing is absorbed between the two.", "The transition across r²SCAN's least direct gap, at Γ, is weak: its Kane energy 2|p|²/m is 0.57 eV, as a mean over polarisations. The first transition at that point whose mean Kane energy is 1 eV or more lies 0.41 eV higher.", "Direct absorption that is under 1 per μm, but can still matter in a thick piece, begins at the least direct gap of 5.47 eV.", "Some polarisation reaches 1 per μm at 5.51 eV, and at 6.17 eV all of them do, a spread of 0.66 eV. The first polarisation lies along a and the last nearly perpendicular to the ab plane, 83° apart.", "Up to 12 eV, the mean ε₂, smoothed by 0.1 eV, has peaks of 5.6 at 10.5 eV and 5.5 at 11.3 eV.", "The onsets share the error of HSE06's gap. In our tests on crystals other than halides to which it gave 4 to 6 eV, HSE06 missed 14 measured band gaps by 0.4 eV on average, nearly always too narrow, and 28 edges of absorption by as much, either way."]}, "run_times": {"this_property": ["Our DFT code, HSE06 single point with band energies (8 atoms, 75 k-points, bands at 5 k-points): 32 s on 16 vCPUs (AMD EPYC).", "Our DFT code, r²SCAN single point with independent-particle optics (8 atoms, 200 k-points, 100-point k-mesh for the optics, 57 bands, k·p interpolation between the k-points): 51 s on 4 vCPUs (Intel Xeon).", "Our DFT code, r²SCAN single point with independent-particle optics (8 atoms, 200 k-points, 1 k-point for the optics, 24 empty bands): 28 s on 4 vCPUs (Intel Xeon).", "Together these used 14 vCPU-minutes."]}}